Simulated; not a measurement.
{"formula": "Sr2GeO4", "space_group": "Fddd", "property": "point defect", "of": {"defect": "Sr vacancy"}, "method": {"name": "r²SCAN supercell at one k-point, searched from several starting structures in PBEsol, corrected for its size, and set against HSE06's band edges", "program": "VASP 6.6.1, with our DFT code for the band edges and the permittivity, and pydefect 0.10.1 for the correction", "known_error": "This sort of defect wasn't checked systematically, but donors' levels deeper than 0.1 eV were 0.4 eV from measured ones on average, and anion vacancies' 0.6 eV, and localised holes were up to 0.8 eV too deep; formation energies were 0.5 eV off for Schottky and Frenkel pairs, nearly all in halides, and a like calculation of neutral oxygen vacancies was 0.8 eV off."}, "notes": ["Charges from +2 to −2 were calculated, in a supercell of 56 atoms whose images lie 10.5 Å apart. There, at one mean-value k-point, away from Γ, VASP relaxed 32 defect structures with PBEsol, and then, with r²SCAN, the best at each charge that the defect held. A relaxation stops, often at its first step in the second functional, once it is predicted to gain under 4 meV more in the first or 8 meV in the second, and that gain is counted. One that runs out of steps may have up to 50 meV left. The size correction (after Kumagai and Oba) uses a static permittivity of 7.5 to 9.4 by axis.", "The remaining notes are on the crystal's structure and ground state.", "The gap in r²SCAN is typically 20 to 30% too narrow, by our tests."], "caution": "Some of these results are doubtful; see the notes after them.", "values": {"host_band_gap_eV": 5.23, "stable_charges": [0, -1, -2], "transition_levels": [{"charges": "0/-1", "above_valence_band_eV": null, "below_conduction_band_eV": null}, {"charges": "-1/-2", "above_valence_band_eV": 2.27, "below_conduction_band_eV": 2.96, "kind": "hole localised at the defect"}], "formation_energy_with_fermi_level_at_valence_band_top_eV": {"0": 4.21, "-1": 4.63, "-2": 6.9}, "formation_energy_with_fermi_level_in_mid_gap_eV": 1.67, "growth_for_these_energies": {"favours_the_defect": "most", "chemical_potentials_from_elements_at_0_K_eV": {"Sr": -5.36}, "in_equilibrium_with": ["O₂ gas at 1000 K and 1 bar", "solid SrGeO₃ from the Materials Project"]}, "opposite_growth": {"chemical_potentials_from_elements_at_0_K_eV": {"Sr": -2.57}, "in_equilibrium_with": ["elemental Ge", "solid Sr₃GeO₅ from the Materials Project"], "adds_to_formation_energy_eV": 2.79}, "unpaired_electrons": {"0": 0, "-1": 1, "-2": 0}, "capture_of_a_carrier": {"charge_before": -1, "captures": "electron", "zero_phonon_line_eV": 2.96, "relaxation_energy_eV": 1.22, "mean_phonon_energy_meV": 51, "huang_rhys_factor": 23.7, "classical_barrier_to_nonradiative_capture_eV": 0.62, "emission_peak_if_radiative_eV": 1.74, "emission_width_at_300_K_eV": 0.68}}, "structure": {"origin_choice": 2, "cell": {"a": 6.574, "b": 10.463, "c": 13.05}, "sites": [["Sr", "16f", 0.125, 0.439, 0.125], ["Ge", "8a", 0.125, 0.125, 0.125], ["O", "32h", 0.0327, 0.2689, 0.4441]], "relaxed_in": "r²SCAN", "starting_structure": "a calculated one from the Alexandria database"}, "ground_state": {"method": "r²SCAN", "program": "our DFT code", "energy_above_hull_meV_per_atom": 22, "magnetic_order": "none"}, "notes_on_the_results": {"notes": ["Aligned by the mean electrostatic potential, HSE06's valence-band top lies 0.80 eV below r²SCAN's, and its conduction-band bottom 0.27 eV above r²SCAN's, whose gap is 4.17 eV with the supercell's settings. Unless it is said below, a deep level stays put while those edges move, so its depth changes by that edge's shift.", "The level (0/−1) isn't settled, since if the localised hole comes out too deep, it comes out too near the valence band. The crossing (0/−2) doesn't depend on that, and lies 1.35 eV above the valence-band top. At the level (−1/−2) the hole is localised on a pair of O that were 2.80 Å apart. Its energy is taken from the orbital that it empties, in the distorted cell with that orbital filled, since r²SCAN would spread it out, and moves with the valence-band top from r²SCAN to HSE06.", "At a charge of −2, one Sr atom nearby moves 1.9 Å, to lie between two empty sites, and then has 8 O at 2.70 to 2.74 Å. At a charge of 0, one O atom nearby moves 1.3 Å, and then has 1 O at 1.51 Å, while 3 other O atoms move 0.8 to 1.0 Å. At a charge of −1 the defect has the localised hole. It is shared by two O, which close from 2.80 to 2.48 Å and hold 50% and 43% of its orbital.", "At a charge of −1 the defect can capture an electron from the conduction-band bottom, which frees 2.96 eV. The atoms then move, by 2.8 amu^½ Å in mass-weighted distance, and give 1.22 eV to phonons, so the emission peaks at 1.74 eV. Of that relaxation, 0.41 eV is the correction for the cell's size, mostly for the ions' polarisation beyond it. The motion and its forces are only those within the cell. By the forces that set off that motion, the phonons' mean energy is 51 meV, and so the Huang–Rhys factor is 24. That makes the band 0.59 eV wide at half its height in the cold, and 0.68 eV at 300 K. The two states' parabolas cross 0.62 eV up, which is the classical barrier to capture without light. Any error in HSE06's gap passes into these energies. Stiff modes rule the phonons' mean energy, so the Huang–Rhys factor is a lower bound. In our tests in GaN, this method's emission peaks were 0.15 to 0.9 eV too low.", "At a charge of +2 and 0 at least one starting structure didn't settle, or rearranged the whole cell, and is left out. At a charge of 0 or above, the vacancy's holes can bond the anions around it in many ways. So further starting structures brought those anions together, or moved one towards the empty site. The most promising new structures, if any, were also relaxed in r²SCAN, and count where it finds them clearly lower. A still lower one isn't ruled out.", "By this method a hole also traps itself in the perfect crystal, by 0.73 eV, so no more than the rest of its depth binds it to the defect.", "These numbers aren't settled, and are only for information. Counted from the valence-band top, the runs put the level (0/−1) at 0.42 eV.", "O₂ is taken as no richer than at 1000 K and 1 bar, and all else is at 0 K. With the Fermi level less than 1.78 eV below the conduction-band bottom its energy is below zero, so it would form until it had pushed the Fermi level back.", "Only the nearest neighbours are listed, so longer bonds may be left out. HSE06 often makes so wide a gap too narrow, by a few tenths of an eV or, in the widest, by over 2 eV, so levels may lie further from one edge or both than is given, and one just inside the true gap may be missed. The edges' error also passes into the formation energies of charged states, and of those with a shallow or localised carrier.", "The remaining notes are on the crystal's structure and ground state.", "The crystal lies 22 meV per atom above another structure of this formula, one from the Materials Project in space group Pna2_1."]}, "run_times": {"this_property": ["Our DFT code, r²SCAN single point (14 atoms, 45 k-points): 10 s on 4 vCPUs (AMD EPYC).", "Our DFT code, HSE06 single point with band energies (14 atoms, 3×3×3 k-mesh, bands at 2 k-points): 27 s on 16 vCPUs (AMD EPYC).", "Our DFT code, r²SCAN single point with band energies (14 atoms, 5×5×5 k-mesh, bands at 4 k-points): 11 s on 4 vCPUs (AMD EPYC).", "Our DFT code, r²SCAN DFPT Γ-point phonons, permittivity and Born charges with their ground state (14 atoms, 45 k-points, further k-points of its own for the field's response): 28 s on 16 vCPUs (AMD EPYC).", "pydefect, finite-size charge corrections, 34 runs: 2 to 4 s each on 4 vCPUs, summing to 84 s.", "Its runs, timed or not, include those on the perfect crystal, and any on an element, but not those behind its hull of competing phases."]}}